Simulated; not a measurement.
{"formula": "Rb3Tl3CdF8", "space_group": "R-3m", "property": "refractive index and optical absorption", "method": {"name": "r²SCAN by independent particles, moved to HSE06's gap, without excitons, local fields, phonons or spin–orbit coupling", "program": "dft", "known_error": "In our tests on 54 crystals with direct gaps over 1.2 eV, it missed the refractive index measured below the gap by 3% on average, while Abbe numbers were about a quarter too high, and absorption near the edge was often only half the measured."}, "notes": ["If p, d or f levels of Tl form a band edge, spin–orbit coupling mixes them, which can brighten a weak or forbidden transition, though not one that parity forbids, and can shrink the spread between polarisations.", "The onsets share the error of HSE06's gap. In our tests on ten halides of Tl or Pb, HSE06 without spin–orbit coupling missed the measured gap by 0.3 eV on average, either way.", "In our tests on five halides of Tl or Pb, HSE06's gap with the coupling was 0.4 to 1.0 eV narrower than the measured one.", "Coordinates of k are in the reciprocal axes of the conventional cell.", "The remaining notes are on the crystal's structure and ground state.", "Without spin–orbit coupling, the gap in r²SCAN of a halide of Tl or Pb is typically about 10% too narrow.", "With spin–orbit coupling a gap in r²SCAN is usually too narrow, so it needn't be nearer the real one than the gap without."], "caution": "Some of these results are doubtful; see the notes after them.", "values": {"refractive_index_at_long_wavelengths": 1.65, "electronic_permittivity": 2.71, "refractive_index_at_589_nm": 1.68, "refractive_index_at_589_nm_by_polarisation": {"across c": 1.68, "along c": 1.67}, "birefringence_at_long_wavelengths": 0.003, "birefringence_at_589_nm": 0.007, "abbe_number": 30, "onset_of_direct_absorption_at_1_per_μm_eV": 5.14, "onset_above_band_gap_eV": 0.18, "onset_of_direct_absorption_at_10_per_μm_eV": 5.22, "direct_absorption_at_589_nm_per_μm": 0, "efficiency_of_an_ideal_solar_cell_0.5_μm_thick_by_direct_absorption_percent": 0.0}, "structure": {"cell": {"a": 7.83, "c": 19.013}, "sites": [["Rb", "9d", 0.5, 0, 0.5], ["Tl", "9e", 0.5, 0, 0], ["Cd", "3b", 0, 0, 0.5], ["F", "6c", 0, 0, 0.2501], ["F", "18h", 0.136, 0.864, 0.5686]], "relaxed_in": "r²SCAN", "starting_structure": "a calculated one from the Alexandria database"}, "ground_state": {"method": "r²SCAN", "program": "dft", "energy_above_hull_meV_per_atom": 44, "magnetic_order": "none"}, "notes_on_the_results": {"notes": ["Every transition is moved up by 0.75 eV, which makes the least direct gap 4.96 eV, as in HSE06. That is also its band gap.", "The transition across r²SCAN's least direct gap, at the zone-boundary point k = (0, 0, 1.5), is weak: its Kane energy 2|p|²/m is 0.05 eV, as a mean over polarisations (0.08 across c and 0.00 along c). That is summed over the 2 transitions within about 0.03 eV of the lowest. The first transition at that point whose mean Kane energy is 1 eV or more lies 0.28 eV higher.", "Some polarisation reaches 1 per μm at 5.14 eV, and at 5.37 eV all of them do, a spread of 0.24 eV. By axis, it is first reached at 5.14 eV across c and 5.37 eV along c.", "Up to 12 eV, the mean ε₂, smoothed by 0.1 eV, has peaks of 2.3 at 5.7 eV, 3.5 at 7.6 eV, 2.0 at 9.3 eV and 1.6 at 11.1 eV.", "Spin–orbit coupling, which is left out, narrows the least direct gap by 0.18 eV, and may move the onsets by as much."]}, "run_times": {"this_property": ["HSE06 single point with band energies (15 atoms, 16 k-points, bands at 3 k-points): 32 s on 16 vCPUs (Intel Xeon).", "r²SCAN single point with independent-particle optics (15 atoms, 4×4×4 k-mesh, 134 bands, k·p interpolation between the k-points): 92 s on 4 vCPUs (Intel Xeon).", "r²SCAN single point with independent-particle optics (15 atoms, 4×4×4 k-mesh, 1 k-point for the optics, 33 empty bands): 35 s on 4 vCPUs (Intel Xeon).", "Together these used 17 vCPU-minutes."]}}